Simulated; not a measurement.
{"formula": "YVO4", "space_group": "Cmcm", "property": "point defect", "of": {"defect": "Y vacancy"}, "method": {"name": "r²SCAN supercell at one k-point, searched from several starting structures in PBEsol, corrected for its size, and set against HSE06's band edges", "program": "VASP 6.6.1, with our DFT code for the band edges and the permittivity, and pydefect 0.10.1 for the correction"}, "notes": ["Charges from +1 to −3 were calculated, in a supercell of 72 atoms whose images lie 9.7 Å apart. There, at one mean-value k-point, away from Γ, VASP relaxed 30 defect structures with PBEsol, and then, with r²SCAN, the best at each charge that the defect held. A relaxation stops, often at its first step in the second functional, once it is predicted to gain under 4 meV more in the first or 8 meV in the second, and that gain is counted. One that runs out of steps may have up to 50 meV left. The size correction (after Kumagai and Oba) uses a static permittivity of 9.8 to 16.8 by axis.", "Only the nearest neighbours are listed, so longer bonds may be left out.", "The remaining notes are on the crystal's structure and ground state.", "In our tests on thirteen oxides of pentavalent V, the gap in r²SCAN was from 13% narrower than the measured one to 30% wider, and more often wider."], "caution": "Some of these results are doubtful; see the notes after them.", "values": {"stable_charges": null, "transition_levels": null, "formation_energy_with_fermi_level_at_valence_band_top_eV": null, "formation_energy_with_fermi_level_in_mid_gap_eV": null}, "structure": {"cell": {"a": 5.781, "b": 8.639, "c": 7.165}, "sites": [["Y", "4a", 0, 0, 0], ["V", "4c", 0, 0.3648, 0.25], ["O", "8f", 0, 0.2555, 0.0582], ["O", "8g", 0.2452, 0.9757, 0.25]], "relaxed_in": "r²SCAN", "starting_structure": "a calculated one from the Open Quantum Materials Database"}, "ground_state": {"method": "r²SCAN", "program": "our DFT code", "energy_above_hull_meV_per_atom": 97, "magnetic_order": "none"}, "notes_on_the_results": {"notes": ["The band edges are HSE06's, by our DFT code, 4.9 eV apart. Aligned by the mean electrostatic potential, HSE06's valence-band top lies 0.68 eV below r²SCAN's, and its conduction-band bottom 0.53 eV above r²SCAN's, whose gap is 3.66 eV with the supercell's settings. Unless it is said below, a deep level stays put while those edges move, so its depth changes by that edge's shift.", "The defect's levels aren't settled, since at a charge of +1 the whole cell rearranged. Started from the same rearrangement, the perfect supercell gains nothing that matters in PBEsol, so the rearrangement is the defect's own, and reaches too far for this cell.", "The study goes on without counting those runs of the defect, so none of the numbers below is settled. As the Fermi level rises through the gap, the defect's charge goes from 0 to −1, then −2, then −3. (0/−1) lies 1.19 eV above the valence-band top and 3.68 eV below the conduction-band bottom. (−1/−2) isn't settled: it comes out 1.26 eV above the valence-band top and 3.62 eV below the conduction-band bottom, but would move towards the trapped hole's level by as much as that one is too deep. The crossing (−1/−3) doesn't depend on that, and lies 1.58 eV above the valence-band top. (−2/−3) lies 1.90 eV above the valence-band top and 2.98 eV below the conduction-band bottom: its hole traps itself on a pair of O that were 2.73 Å apart. That comes from the closed shell's own orbital, counted from the band edge, which avoids the self-interaction that spreads such a carrier. This level moves with that edge, so HSE06's shift is no part of its depth.", "At a charge of −3, one O atom nearby moves 1.1 Å away from the site, and then has 1 V at 1.67 Å and 1 Y at 2.38 Å, while 3 other O atoms move 0.5 to 1.1 Å away from the site. At a charge of −1, one O atom nearby moves 1.2 Å, and then has 1 O at 1.46 Å, while one other O atom moves 1.0 Å away from the site. At a charge of 0, with one unpaired electron and 36% of the atoms' spin on one O, one O atom nearby moves 1.3 Å, and then has 1 O at 1.38 Å, while one other O atom moves 0.9 Å away from the site. At a charge of −2 the defect has the trapped hole. It is shared by two O, which close from 2.73 to 2.52 Å and hold 50% and 35% of its orbital.", "Formation energy, not settled: 3.40 eV with the Fermi level in mid-gap (6.37 eV at the valence-band top and −3.91 eV at the conduction-band bottom), under the conditions of growth that favour the defect most, with a chemical potential, counted from the element at 0 K, of −8.86 eV for Y, in equilibrium with O₂ gas at 1000 K and 1 bar and solid V₂O₅ from our own calculations. Under the conditions that favour it least, it costs 2.80 eV more. Where the energy is below zero, the defect would form until it had moved the Fermi level.", "At a charge of −2 the defect can capture an electron from the conduction-band bottom, which frees 2.98 eV. Its luminescence isn't settled, since its levels aren't, so these numbers are only for information. The atoms then move, by 4.0 amu^½ Å in mass-weighted distance, and give 1.13 eV to phonons, so the emission peaks at 1.85 eV. Of that relaxation, 0.37 eV is the correction for the cell's size, mostly for the ions' polarisation beyond it. The motion and its forces are only those within the cell. By the forces that set off that motion, the phonons' mean energy is 62 meV, and so the Huang–Rhys factor is 18. That makes the band 0.63 eV wide at half its height in the cold, and 0.68 eV at 300 K. The two states' parabolas cross 0.76 eV up, which is the classical barrier to capture without light. Any error in HSE06's gap passes into these energies.", "At a charge of +1 and −1 at least one starting structure didn't settle, or rearranged the whole cell, and is left out. At a charge of −1 or above, the vacancy's holes can bond the anions around it in many ways. So further starting structures brought those anions together, or moved one towards the empty site. The most promising new structures, if any, were also relaxed in r²SCAN, and count where it finds them clearly lower. A still lower one isn't ruled out. At a charge of +1, r²SCAN's own state would be stable. It is left out, since this method can't put a further hole's energy on the same footing as the trapped first one's, so the defect may well turn positive.", "These further numbers aren't settled. A state at a charge of +1 isn't counted, since the whole cell rearranged. If it is counted, then by r²SCAN's own states, at +1, 0, −1, −2 and −3, without the trapped one, (+1/−3) lies 1.73 eV above the valence-band top.", "The remaining notes are on the crystal's structure and ground state.", "The crystal lies 97 meV per atom above another structure of this formula, a measured one (COD 9009764) in space group I4_1/amd."], "on_the_method": {"known_error": "This sort of defect wasn't checked systematically, but donors' levels deeper than 0.1 eV were 0.4 eV from measured ones on average, and anion vacancies' 0.6 eV; formation energies were 0.5 eV off for Schottky and Frenkel pairs, nearly all in halides, and a like calculation of neutral oxygen vacancies was 0.8 eV off."}}, "run_times": {"this_property": ["Our DFT code, r²SCAN single point (12 atoms, 48 k-points): 8 s on 4 vCPUs (Intel Xeon).", "Our DFT code, HSE06 single point with band energies (12 atoms, 32 k-points, bands at 1 k-point): 20 s on 16 vCPUs (AMD EPYC).", "Our DFT code, r²SCAN single point with band energies (12 atoms, 120 k-points, bands at 4 k-points): 14 s on 4 vCPUs (Intel Xeon).", "Our DFT code, r²SCAN DFPT Γ-point phonons, permittivity and Born charges with their ground state (12 atoms, 48 k-points, further k-points of its own for the field's response): 18 s on 16 vCPUs (AMD EPYC).", "pydefect, finite-size charge corrections, 40 runs: 2 to 8 s each on 4 vCPUs, summing to 2.0 min.", "Its runs, timed or not, include those on the perfect crystal, and any on an element, but not those behind its hull of competing phases."]}}